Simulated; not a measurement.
{"formula": "LaMg3Bi3", "space_group": "R-3", "property": "point defect", "of": {"defect": "C on Bi's site"}, "method": {"name": "r²SCAN+rVV10 supercell at one k-point, searched from several starting structures in PBEsol, corrected for its size, and set against HSE06's band edges", "program": "VASP 6.6.1, with our DFT code for the band edges and the permittivity, and pydefect 0.10.1 for the correction", "known_error": "Twenty-four acceptors' levels were 0.26 eV from measured ones on average, and mostly too deep; formation energies were 0.5 eV off for Schottky and Frenkel pairs, nearly all in halides, and a like calculation of neutral oxygen vacancies was 0.8 eV off."}, "notes": ["Charges from +1 to −1 were calculated, in a supercell of 56 atoms whose images lie 12.2 Å apart. There, at one mean-value k-point, away from Γ, VASP relaxed eight defect structures with PBEsol, and then, with r²SCAN+rVV10, the best at each charge that the defect held. A relaxation stops, often at its first step in the second functional, once it is predicted to gain under 4 meV more in the first or 8 meV in the second, and that gain is counted. One that runs out of steps may have up to 50 meV left. The size correction (after Kumagai and Oba) uses a static permittivity of 18 to 24 by axis.", "Only the nearest neighbours are listed, so longer bonds may be left out.", "The remaining notes are on the crystal's structure and ground state.", "Without spin–orbit coupling, the gap in r²SCAN+rVV10 of a compound of Pb, Bi or Po can be far wider than the real one, as it is in PbTe and Bi₂Te₃.", "With spin–orbit coupling a gap in r²SCAN+rVV10 is usually too narrow, so it needn't be nearer the real one than the gap without."], "caution": "Some of these results are doubtful; see the notes after them.", "structure": {"cell": {"a": 8.25, "c": 22.95}, "sites": [["La", "6c", 0, 0, 0.1663], ["Mg", "18f", 0.0022, 0.3343, 0.6235], ["Bi", "18f", 0.0014, 0.3319, 0.42]], "relaxed_in": "r²SCAN+rVV10", "starting_structure": "a guess, made by putting other elements into another crystal's structure, and relaxing or resizing it with learned potentials"}, "values": {"host_band_gap_eV": 1.04, "stable_charges": [0, -1], "transition_levels": [{"charges": "0/-1", "above_valence_band_eV": 0.01, "below_conduction_band_eV": 1.03, "kind": "shallow acceptor"}], "formation_energy_with_fermi_level_at_valence_band_top_eV": {"0": 2.81, "-1": 2.82}, "formation_energy_with_fermi_level_in_mid_gap_eV": 2.3, "growth_for_these_energies": {"favours_the_defect": "most", "chemical_potentials_from_elements_at_0_K_eV": {"C": 0.0, "Bi": -0.81}, "in_equilibrium_with": ["elemental C", "elemental Mg", "solid LaBi from the Materials Project"]}}, "ground_state": {"method": "r²SCAN+rVV10", "program": "our DFT code", "energy_above_hull_meV_per_atom": 0, "magnetic_order": "none"}, "notes_on_the_results": {"notes": ["Aligned by the mean electrostatic potential, HSE06's valence-band top lies 0.05 eV below r²SCAN+rVV10's, and its conduction-band bottom 0.05 eV above r²SCAN+rVV10's, whose gap is 0.95 eV with the supercell's settings. These values leave out spin–orbit coupling, which narrows the ground state's gap by 0.48 eV. Unless it is said below, a deep level stays put while those edges move, so its depth changes by that edge's shift.", "The level (0/−1) is shallow: no deeper state of its hole was found by a search that began in PBEsol, and a hydrogen-like model with a calculated band mass of 0.35 free-electron masses binds it by roughly 0.012 eV.", "At a charge of −1, it has 4 Mg at 2.32 to 2.53 Å and 2 La at 2.68 to 2.82 Å, where Bi had 4 Mg at 2.91 to 2.98 Å and 2 La at 3.31 Å, and lies 0.4 Å off the site, and 2 Mg atoms have moved 0.6 to 0.7 Å towards the defect's site.", "Much of the conduction-band bottom lies on La, whose 4f levels r²SCAN+rVV10 misplaces, so the defect's levels are less sure than usual."]}, "run_times": {"this_property": ["Our DFT code, r²SCAN single point, 2 runs (14 atoms): 7 s (25 k-points) and 18 s (98 k-points) on 4 vCPUs (AMD EPYC).", "Our DFT code, r²SCAN single point with band energies, 2 runs (14 atoms, 25 k-points): 8 s (bands at 32 k-points) and 15 s (bands at 44 k-points) on 16 vCPUs (AMD EPYC).", "Our DFT code, r²SCAN single point with band energies (14 atoms, 25 k-points, bands at 15 k-points): 11 s on 4 vCPUs (AMD EPYC).", "Our DFT code, HSE06 single point with band energies (14 atoms, 50 k-points, bands at 1 k-point): 2.5 min on 16 vCPUs (AMD EPYC).", "Our DFT code, r²SCAN single point with band energies (14 atoms, 50 k-points, bands at 4 k-points): 26 s on 4 vCPUs (Intel Xeon).", "Our DFT code, r²SCAN DFPT Γ-point phonons, permittivity and Born charges with their ground state (14 atoms, 4×4×4 k-mesh, 6×6×6 k-mesh for the density and further k-points of its own for the field's response): 3.4 min on 16 vCPUs (AMD EPYC).", "pydefect, finite-size charge corrections, 7 runs: 2 to 3 s each on 4 vCPUs (Intel Xeon), summing to 16 s.", "Its runs, timed or not, include those on the perfect crystal, and any on an element, but not those behind its hull of competing phases."]}}